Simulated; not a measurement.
{"formula": "Tl4Ta2S11", "space_group": "P-1", "property": "relaxed structure and ground state", "method": {"name": "RPBE", "program": "dft", "in_general": "The crystal is relaxed with density functional theory in a plane-wave PAW code, using RPBE, a GGA functional, with spin. DFT starts from a learned potential's guess (PET-MAD or PET-OMat) where that lies near the starting structure, and from the starting structure too where the guess goes far. A few collinear magnetic orders are tried wherever a moment survives, and the relaxation keeps the starting symmetry unless such an order lowers it. All this is at 0 K, for perfectly ordered crystals, without zero-point energy, spin–orbit coupling, a Hubbard U or long-range dispersion forces.", "caveats": ["Spin–orbit coupling, which is left out, may narrow this gap. In our tests on 202 insulators with thallium, pooled over methods from PBE and r²SCAN to hybrids and G₀W₀, it took 0.15 eV off the gap in the median, and up to 1.0."]}, "structure": {"cell": {"a": 8.943, "b": 9.889, "c": 14.015, "alpha": 74.27, "beta": 87.67, "gamma": 84.18}, "sites": [["Tl", "2i", -0.011, 0.2275, 0.4054], ["Tl", "2i", 0.2976, 0.5562, 0.9174], ["Tl", "2i", 0.3004, 0.0271, 0.9237], ["Tl", "2i", 0.4941, 0.2307, 0.5505], ["Ta", "2i", 0.1607, 0.8955, 0.3008], ["Ta", "2i", 0.3671, 0.6673, 0.1806], ["S", "2i", -0.0005, 0.2939, 0.6286], ["S", "2i", 0.0721, 0.9431, 0.7521], ["S", "2i", 0.1275, 0.6039, 0.1369], ["S", "2i", 0.1266, 0.8207, 0.1239], ["S", "2i", 0.1286, 0.1178, 0.1719], ["S", "2i", 0.2171, 0.9631, 0.4411], ["S", "2i", 0.2284, 0.6332, 0.3696], ["S", "2i", 0.4301, 0.4603, 0.706], ["S", "2i", 0.4422, 0.411, 0.2385], ["S", "2i", 0.4278, 0.8801, 0.2352], ["S", "2i", 0.5052, 0.2766, 0.9707]], "relaxed_in": "RPBE", "starting_structure": "a measured one from the Crystallography Open Database", "before_relaxation": {"space_group": "P-1", "cell": {"a": 7.837, "b": 8.902, "c": 13.176, "alpha": 72.69, "beta": 88.74, "gamma": 85.67}, "sites": [["Tl", "2i", 0.0016, 0.2809, 0.382], ["Tl", "2i", 0.249, 0.5836, 0.9148], ["Tl", "2i", 0.2805, 0.0342, 0.9317], ["Tl", "2i", 0.4362, 0.2377, 0.5264], ["Ta", "2i", 0.1626, 0.8912, 0.3095], ["Ta", "2i", 0.3792, 0.6347, 0.1955], ["S", "2i", 0.027, 0.3195, 0.6167], ["S", "2i", 0.0966, 0.9327, 0.7501], ["S", "2i", 0.104, 0.5601, 0.1519], ["S", "2i", 0.107, 0.8018, 0.13], ["S", "2i", 0.1286, 0.1423, 0.1677], ["S", "2i", 0.2274, 0.9607, 0.4554], ["S", "2i", 0.2299, 0.5995, 0.3903], ["S", "2i", 0.3858, 0.5087, 0.6865], ["S", "2i", 0.4588, 0.3504, 0.2578], ["S", "2i", 0.4595, 0.8722, 0.243], ["S", "2i", 0.4888, 0.2976, 0.967]]}}, "values": {"volume_Å3_per_atom": 34.9, "density_g_per_cm3": 4.29, "formation_energy_eV_per_atom": -0.577, "band_gap_eV": 1.7, "least_direct_gap_eV": 1.7, "magnetic_order": "none"}, "measured": ["Measured at an unlisted temperature: a = 7.837 Å, b = 8.902 Å, c = 13.176 Å, α = 72.69°, β = 88.74° and γ = 85.67° (Teske and Bensch, Zeitschrift für anorganische und allgemeine Chemie 627, 385, 2001; COD 1535383). The relaxed volume is 35.6% larger. In the measured cell, the relaxed fractional coordinates put the farthest atom 0.55 Å from its measured place."], "notes_on_the_results": {"notes": ["Relaxed Tl₄Ta₂S₁₁: space group P-1, 34 atoms in the primitive cell, 34.90 Å³ per atom, 4.29 g/cm³", "Neighbours: Tl1 and Tl4 have 4 S at 2.99 to 3.54 Å [TlS₄, all to one side, with angles of 58 to 158°; more S from 3.84 Å]. Tl2 has 5 S at 3.10 to 3.50 Å. Tl3 has 5 S at 3.26 to 3.53 Å [2 more S at 3.97 to 4.03 Å]. Ta1 and Ta2 have 7 S at 2.32 to 2.83 Å [distorted TaS₇ pentagonal bipyramid]. S1 and S3 have 1 S at 2.09 to 2.10 Å, 1 Ta at 2.44 Å (S–S–Ta 67°) and 1 Tl at 3.37 to 3.50 Å. S2 and S8 have 1 S at 2.11 Å, 1 Ta at 2.47 to 2.50 Å (S–S–Ta 63 to 65°) and 2 Tl at 3.21 to 3.54 Å. S4 and S7 have 1 S at 2.09 to 2.10 Å, 2 Ta at 2.53 to 2.83 Å and 1 Tl at 3.31 to 3.41 Å. S5 has 1 S at 2.11 Å and 1 Ta at 2.44 Å (S–S–Ta 66°). S6 has 1 Ta at 2.33 Å and 3 Tl (1 at 3.04, 1 at 3.09 and 1 at 3.12 Å). S9 has 1 S at 2.11 Å, 1 Ta at 2.47 Å (S–S–Ta 65°) and 1 Tl at 3.11 Å. S10 has 2 Ta at 2.53 and 2.54 Å (88° apart) and 2 Tl at 2.99 and 3.26 Å. S11 has 1 Ta at 2.32 Å and 4 Tl at 3.10 to 3.43 Å. The shortest Ta–Ta distance is 3.51 Å and Tl–Ta 3.71 Å.", "DFT ends in this structure from a learned potential's guess, which lay near the starting structure.", "Formation energy: −0.577 eV per atom, from hcp Tl (space group P6_3/mmc), bcc Ta (space group Im-3m) and orthorhombic S₈ (space group Fddd).", "Magnetism: no moments survive from a start with parallel spins.", "Band gap (RPBE): 1.70 eV, direct, at a point near k = (−0.22, 0.44, 0.15). The valence bands are as high at Γ, to within 0.01 eV. The conduction bands are as low at a point near k = (−0.3, 0.45, 0.5), to within 0.01 eV. Spin–orbit coupling, which is left out, may narrow this gap. In our tests on 202 insulators with thallium, pooled over methods from PBE and r²SCAN to hybrids and G₀W₀, it took 0.15 eV off the gap in the median, and up to 1.0. Here k is in the reciprocal axes of the conventional cell."]}, "run_times": {"this_calculation": ["The learned potential PET-MAD, first guess at the structure, which DFT may not use (34 atoms): 15 s on 4 vCPUs (Intel Xeon).", "RPBE single point (34 atoms, 18 k-points, spin-polarised): 20 s on 16 vCPUs (AMD EPYC).", "RPBE relaxation, 3 runs (34 atoms): from 13 s (12 k-points, 2 steps) to 63 s (18 k-points, 14 steps) on 16 vCPUs (Intel Xeon), summing to 1.9 min.", "RPBE single point with band energies, 3 runs (34 atoms, 12 k-points): from 18 s (bands at 30 k-points) to 56 s (bands at 45 k-points) on 16 vCPUs, summing to 2.0 min.", "Together these used 68 vCPU-minutes."]}}